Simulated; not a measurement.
{"formula": "Cs2K2Cd3O5", "space_group": "P-1", "property": "relaxed structure and formation energy", "method": {"name": "r²SCAN", "program": "dft", "known_error": "On oxides and halides in our tests, it missed measured formation enthalpies by 0.07 eV per atom and volumes by 1% on average. Its competing phases and elements may have used one too. Put on one zero, their energies agreed within 0.13 meV per atom in nine of ten, but about one magnetic run in fifty ended in another state."}, "notes": ["A learned potential took the relaxation's first steps, and DFT finished it. No distortion of lower symmetry was looked for, except any that an order of spins or orbitals brings, so the crystal may be unstable against one.", "The hull is built from a list of measured and predicted phases of these elements, in the same method. Most of those were relaxed by a learned potential and then loosely by DFT, which in a few left the potential's cell as it was.", "A label such as Cs1 counts that element's sites, in the structure's order.", "The formation energy is relative to bcc Cs, bcc K, hcp Cd and O₂ molecules.", "Our list of phases has no other structure of this formula, so none was compared.", "The gap of an oxide of Zn, Cd, In or tetravalent Sn in r²SCAN is often half the real one."], "values": {"formation_energy_eV_per_atom": -1.285, "energy_above_hull_meV_per_atom": 0, "cohesive_energy_eV_per_atom": 2.99, "band_gap_eV": 1.75, "gap_is_direct": true, "least_direct_gap_eV": 1.75, "density_g_per_cm3": 5.18, "volume_Å3_per_atom": 20.34, "magnetic_order": "none", "dimensions_of_bonding": 3, "is_polar": false, "nearest_neighbours_Å": {"Cd–O": 2.15, "K–O": 2.64, "Cs–O": 2.84}, "neighbours": {"Cs1": "3 O (1 at 2.89, 1 at 2.99 and 1 at 3.00 Å) [CsO₃, with angles of 75, 94 and 95°; 2 more O at 3.59 to 3.61 Å]", "Cs2": "5 O at 2.84 to 3.40 Å [1 more O at 3.77 Å]", "K1": "5 O at 2.72 to 3.02 Å", "K2": "5 O at 2.64 to 2.91 Å [distorted KO₅ trigonal bipyramid]", "Cd1 and Cd3": "4 O at 2.15 to 2.34 Å [CdO₄, with angles of 92 to 127°]", "Cd2": "4 O (3 at 2.18 and 1 at 2.43 Å) [CdO₄, with angles of 92 to 123°]", "O1": "2 Cd at 2.18 and 2.19 Å (117° apart), 1 K at 2.79 Å and 3 Cs (1 at 2.89, 1 at 2.99 and 1 at 3.13 Å)", "O2": "2 Cd at 2.15 and 2.19 Å (120° apart), 3 K (1 at 2.66, 1 at 2.70 and 1 at 3.02 Å) and 1 Cs at 3.22 Å", "O3": "3 Cd (1 at 2.19, 1 at 2.21 and 1 at 2.34 Å), 2 K at 2.75 and 2.80 Å and 1 Cs at 2.84 Å", "O4": "3 Cd (1 at 2.18, 1 at 2.22 and 1 at 2.43 Å), 2 K at 2.72 and 2.74 Å and 1 Cs at 3.40 Å", "O5": "2 Cd at 2.18 and 2.28 Å (87° apart), 2 K at 2.64 and 2.91 Å and 2 Cs at 3.00 and 3.06 Å"}, "shortest_distances_of_other_pairs_Å": {"Cd–Cd": 3.07, "K–Cd": 3.28, "K–K": 3.3, "Cs–Cd": 3.37, "Cs–K": 3.45, "Cs–Cs": 3.75}, "lowest_mixture_of_other_formulas": [{"formula": "K2CdO2", "space_group": "Pbcn", "share_of_atoms": 0.417, "formation_energy_eV_per_atom": -1.298, "structure_is_from": "the Materials Project"}, {"formula": "Cs2Cd3O4", "space_group": "C2/c", "share_of_atoms": 0.375, "formation_energy_eV_per_atom": -1.258, "structure_is_by_analogy": true}, {"formula": "Cs2CdO2", "space_group": "Pbcn", "share_of_atoms": 0.208, "formation_energy_eV_per_atom": -1.234, "structure_is_by_analogy": true}], "energy_above_that_mixture_meV_per_atom": -16}, "structure": {"cell": {"a": 6.581, "b": 9.202, "c": 9.448, "alpha": 65.91, "beta": 73.74, "gamma": 71.68}, "sites": [["Cs", "2i", 0.0523, 0.0799, 0.1504], ["Cs", "2i", 0.3922, 0.2099, 0.7483], ["K", "2i", 0.0547, 0.4498, 0.1957], ["K", "2i", 0.2426, 0.0696, 0.4783], ["Cd", "2i", 0.123, 0.642, 0.4077], ["Cd", "2i", 0.4026, 0.6829, 0.9955], ["Cd", "2i", 0.4341, 0.6682, 0.6713], ["O", "2i", 0.1121, 0.7532, 0.1554], ["O", "2i", 0.1824, 0.7796, 0.5236], ["O", "2i", 0.2315, 0.3775, 0.4607], ["O", "2i", 0.3184, 0.4982, 0.907], ["O", "2i", 0.4332, 0.8657, 0.7589]], "relaxed_in": "r²SCAN", "before_relaxation": {"source": "a calculated one from the Materials Project", "space_group": "P-1", "cell": {"a": 6.712, "b": 9.439, "c": 9.608, "alpha": 65.65, "beta": 73.91, "gamma": 71.57}, "sites": [["Cs", "2i", 0.0491, 0.0751, 0.149], ["Cs", "2i", 0.3893, 0.212, 0.7455], ["K", "2i", 0.0568, 0.4518, 0.1944], ["K", "2i", 0.2413, 0.0714, 0.4771], ["Cd", "2i", 0.1263, 0.6404, 0.4084], ["Cd", "2i", 0.4012, 0.6811, 0.9969], ["Cd", "2i", 0.4325, 0.6702, 0.6708], ["O", "2i", 0.1103, 0.7529, 0.1544], ["O", "2i", 0.1824, 0.7823, 0.5194], ["O", "2i", 0.2324, 0.3781, 0.4604], ["O", "2i", 0.3198, 0.4985, 0.9049], ["O", "2i", 0.4357, 0.8642, 0.7583]]}}, "notes_on_the_results": {"notes": ["Through their 4 O, Cd1 and Cd3 each share an edge with 1 Cd, and corners with 4 Cd (Cd–O–Cd 107 to 164°). Through its 4 O, Cd2 shares edges with 2 Cd, and corners with 2 Cd (Cd–O–Cd 109 to 117°). That count leaves out Cs and K.", "The relaxed crystal is itself among the listed phases, one from the Materials Project, and the Materials Project or the COD lists a sample in its space group.", "No moments survive from a start with parallel spins.", "The band gap is direct, at Γ."]}, "run_times": {"relaxation_and_ground_state": ["The learned potential PET-MAD, first guess at the structure, which DFT may not use (24 atoms): 10 s on 4 vCPUs (Intel Xeon).", "r²SCAN single point, 2 runs (24 atoms): 19 s (24 k-points, spin-polarised) and 22 s (80 k-points) on 16 vCPUs (AMD EPYC).", "r²SCAN relaxation (24 atoms, 24 k-points, 5 steps): 25 s on 16 vCPUs (AMD EPYC).", "r²SCAN single point with band energies, 2 runs (24 atoms, 24 k-points): 12 s (bands at 7 k-points) and 33 s (bands at 90 k-points) on 16 vCPUs (AMD EPYC).", "Together these used 30 vCPU-minutes."]}}